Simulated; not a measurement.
{"formula": "V5Rh4Pt", "space_group": "P4/mmm", "property": "magnetic ground state among collinear orders", "method": {"name": "r²SCAN", "program": "dft", "known_error": "On metals of V to Ni other than oxides and halides in our tests, it told rightly whether a magnet has a net moment or is an antiferromagnet in 82 of 96, made strong magnets' net moments 14% too large on average, and gave moments to 13 of 22 that have no magnetic order. Its competing phases and elements may have used any of our builds. Put on one zero, their energies agreed within 0.13 meV per atom in nine of ten, but about one magnetic run in fifty ended in another state."}, "notes": ["The moments are spins alone, and a site's is that within a sphere whose radius is about 0.4 of its atom's shortest bond.", "A label such as V1 counts that element's sites, in the structure's order.", "The values with spin–orbit coupling rest on a further run, with no atom moved and the spins started along c. All the others leave it out.", "Plain r²SCAN's moments in the antiferromagnetic metals that we tested were about right where the measured ones are large, but 1 to 2 μB too high where those are about 2 μB or less. Plain r²SCAN also gives moments, small or large, to many metals that have no magnetic order."], "caution": "Some of these results are doubtful; see the notes after them.", "values": {"magnetic_order": "antiferromagnetic", "kind_of_order_is_decided_in_this_method": true, "net_moment_μB_per_formula_unit": 0.0, "site_moments_μB": {"V1": [0.09, -0.09], "V2": [0.14, -0.14], "V3": [0.8, -0.8]}, "with_spin_orbit": {"sizes_of_spin_moments_μB": {"V": {"from": 0.1, "to": 0.82}}}, "without_it_on_the_same_k_points": {"sizes_of_spin_moments_μB": {"V": {"from": 0.11, "to": 0.83}}}, "list_of_orders": [{"order": "spins opposed in all of the V3–V3 pairs at 2.71 Å, none at 3.88 Å and all at 14.56 Å", "energy_meV_per_magnetic_atom": -17.8}, {"order": "the ground state's order (spins opposed in all of the V3–V3 pairs at 2.71 Å, none at 3.88 Å and none at 14.56 Å)", "energy_meV_per_magnetic_atom": -17.7}, {"order": "spins opposed in all of the V3–V3 pairs at 2.71 Å, all at 3.88 Å and none at 14.56 Å", "energy_meV_per_magnetic_atom": -15.0}, {"order": "no moments", "energy_meV_per_magnetic_atom": 0}]}, "structure": {"cell": {"a": 2.717, "c": 18.392}, "sites": [["V", "1a", 0, 0, 0], ["V", "2g", 0, 0, 0.1973], ["V", "2g", 0, 0, 0.3946], ["Rh", "2h", 0.5, 0.5, 0.0984], ["Rh", "2h", 0.5, 0.5, 0.2951], ["Pt", "1d", 0.5, 0.5, 0.5]], "relaxed_in": "r²SCAN", "starting_structure": "a calculated one from the Alexandria database"}, "ground_state": {"method": "r²SCAN", "program": "dft", "energy_above_hull_meV_per_atom": 43}, "notes_on_the_results": {"notes": ["By their coarse meshes of k-points, the list's energies can be several meV off.", "Spins are opposed in all of the V3–V3 pairs at 2.72 Å and in none at 3.84 Å. The spins form alternating (110) layers, 1.9 Å apart.", "This is the lowest state found from 12 collinear starts. The list's distances and energies, per magnetic atom, are from rougher runs with fewer k-points, on the structure relaxed from parallel spins. With the two compared states relaxed and with the full k-points, this state lies 22 meV per magnetic atom below the state without moments. The atoms that count as magnetic here are 2/5 of the V."]}}